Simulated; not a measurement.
{"formula": "CaNiF4", "space_group": "C2/c", "property": "magnetic ground state among collinear orders", "method": {"name": "r²SCAN+U (U = 2.4 eV on Ni)", "program": "dft", "known_error": "On oxides and halides with a U in our tests, it told rightly whether a magnet has a net moment or is an antiferromagnet in 158 of 184, missed measured ordered moments by 0.3 μB on average, and gave an order to 10 of 11 that really have none. Its competing phases and elements may have used any of our builds. Put on one zero, their energies agreed within 0.13 meV per atom in nine of ten, but about one magnetic run in fifty ended in another state."}, "notes": ["The moments are spins alone, and a site's is that within a sphere whose radius is about 0.4 of its atom's shortest bond.", "A label such as F1 counts that element's sites, in the structure's order.", "In our tests on five chlorides and bromides, the gap in r²SCAN with a U was up to 1.5 eV too narrow. We have tested no fluoride, whose gap may be several eV too narrow."], "caution": "Some of these results are doubtful; see the notes after them.", "structure": {"cell": {"a": 6.873, "b": 10.827, "c": 5.104, "beta": 128.38}, "sites": [["Ca", "4e", 0, 0.1396, 0.25], ["Ni", "4e", 0, 0.5827, 0.25], ["F", "8f", 0.1509, 0.2921, 0.6506], ["F", "8f", 0.2405, 0.4663, 0.242]], "relaxed_in": "r²SCAN+U (U = 2.4 eV on Ni)", "starting_structure": "a calculated one from the Alexandria database"}, "values": {"magnetic_order": "ferromagnetic", "kind_of_order_is_decided_in_this_method": false, "net_moment_μB_per_formula_unit": 2.0, "magnetisation_T": 0.31, "site_moments_μB": {"Ni": 1.74, "F1": 0.03, "F2": 0.05}, "list_of_orders": [{"order": "spins opposed in none of the Ni–Ni pairs at 3.12 Å, all at 4.53 Å and all at 6.41 Å", "energy_meV_per_magnetic_atom": -0.2}, {"order": "spins opposed in none of the Ni–Ni pairs at 3.12 Å, half at 4.53 Å and half at 6.41 Å", "energy_meV_per_magnetic_atom": -0.2}, {"order": "parallel spins", "energy_meV_per_magnetic_atom": 0}, {"order": "spins opposed in half of the Ni–Ni pairs at 3.12 Å, none at 4.53 Å and half at 6.41 Å", "energy_meV_per_magnetic_atom": 0.2}, {"order": "spins opposed in all of the Ni–Ni pairs at 3.12 Å, all at 4.53 Å and none at 6.41 Å", "energy_meV_per_magnetic_atom": 0.8}]}, "ground_state": {"method": "r²SCAN+U", "program": "dft", "energy_above_hull_meV_per_atom": 48}, "notes_on_the_results": {"notes": ["By their coarse meshes of k-points, the list's energies can be several meV off.", "The magnetic order is undecided, since the lowest states are too close to rank with confidence. One of them has opposed spins and no net moment, and the values are for another.", "No state is clearly lower than this one, of those found from 11 collinear starts. The list's distances and energies, per Ni, are from rougher runs with fewer k-points, on the structure relaxed from parallel spins. With the full k-points, and relaxed only where that promised a gain, the best other state lies 0.2 meV per Ni lower. That is so slight that parallel spins are shown by convention. In the rougher runs, an opposed order at +0.2 meV per Ni has a gap in r²SCAN+U that is 0.08 eV wider than parallel spins'. The list leaves out further states, from +0.2 up."]}}